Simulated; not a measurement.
{"formula": "K6CoSe4", "space_group": "P6_3mc", "property": "refractive index and optical absorption", "method": {"name": "r²SCAN+rVV10 by independent particles, moved to HSE06's gap, without excitons, local fields, phonons or spin–orbit coupling", "program": "dft", "known_error": "We have no test on magnets, and in our tests on 54 other crystals with direct gaps over 1.2 eV, it missed the refractive index measured below the gap by 3% on average."}, "notes": ["In a magnet one shift for all transitions is crude, and those within an ion's own shell, which colour many such crystals, are missing.", "HSE06 can open a false gap in a magnetic chalcogenide, pnictide or intermetallic compound of V, Cr, Fe, Co or Ni that is really a metal, or make a real gap far too wide: in one of our tests three times the measured one.", "The onsets share the error of HSE06's gap. In our tests on 44 magnetic insulators of 3d metals, HSE06 missed the measured gap, mostly an edge of absorption, by 0.7 eV on average, and was usually too wide.", "The remaining notes are on the crystal's structure and ground state.", "Without a U, the gap in r²SCAN+rVV10 of a compound with moments on an open d shell can be several times too narrow.", "r²SCAN+rVV10 can choose the wrong magnetic order, or give one to a crystal that really has none."], "structure": {"cell": {"a": 10.106, "c": 7.803}, "sites": [["K", "6c", 0.147, 0.853, 0], ["K", "6c", 0.4736, 0.5264, 0.3174], ["Co", "2b", "1/3", "2/3", 0.7021], ["Se", "2b", "1/3", "2/3", 0.0201], ["Se", "6c", 0.198, 0.802, 0.6028]], "relaxed_in": "r²SCAN+rVV10", "starting_structure": "a calculated one from the Materials Project"}, "values": {"refractive_index_at_long_wavelengths": 1.93, "electronic_permittivity": 3.73, "refractive_index_at_589_nm": 2.04, "refractive_index_at_589_nm_by_polarisation": {"across c": 2.05, "along c": 2.03}, "birefringence_at_long_wavelengths": 0.011, "birefringence_at_589_nm": 0.018, "abbe_number": null, "onset_of_direct_absorption_at_1_per_μm_eV": 2.71, "onset_above_band_gap_eV": 0.06, "onset_of_direct_absorption_at_10_per_μm_eV": 2.97, "direct_absorption_at_589_nm_per_μm": 0, "efficiency_of_an_ideal_solar_cell_0.5_μm_thick_by_direct_absorption_percent": 8.5}, "ground_state": {"method": "r²SCAN+rVV10", "program": "dft", "energy_above_hull_meV_per_atom": 0, "magnetic_order": "antiferromagnetic"}, "notes_on_the_results": {"notes": ["Every transition is moved up by 1.03 eV, which makes the least direct gap 2.67 eV, as in HSE06. The band gap in HSE06 is 2.64 eV, and without phonons nothing is absorbed between the two.", "The transition across r²SCAN+rVV10's least direct gap, at Γ, is forbidden or nearly so: its Kane energy 2|p|²/m is under 0.01 eV. The first transition at that point whose mean Kane energy is 1 eV or more lies 0.45 eV higher.", "Up to 10 eV, the mean ε₂, smoothed, has 5 peaks, of which the lowest in energy and the most prominent are 1.0 at 3.0 eV, 2.4 at 3.9 eV, 6.5 at 6.1 eV and 4.7 at 7.5 eV.", "The mean index rises by 0.1304 from 656 to 486 nm, for an Abbe number of 8.0, which doesn't count, since the crystal absorbs at or near those wavelengths.", "Sunlight (AM1.5G) offers 4.6 mA/cm² above the band gap of 2.64 eV, of which a film 500 nm thick on a mirror, with no reflection at its front, absorbs 4.0. With only the radiative loss of a perfect absorber with that gap, a film's efficiency would be 8.5%."]}, "run_times": {"this_property": ["HSE06 single point with band energies (22 atoms, 12 k-points, bands at 4 k-points, spin-polarised): 2.5 min on 32 vCPUs (AMD EPYC).", "r²SCAN+rVV10 single point with independent-particle optics, 2 runs (22 atoms, 80 k-points, spin-polarised): 2.7 min (1 k-point for the optics, 53 empty bands) and 34 min (130 empty bands) on 16 vCPUs (AMD EPYC).", "Together these used 11 vCPU-hours."]}}